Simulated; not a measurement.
{"material": "amorphous SiO₂/largely crystalline HfO₂ with an oxide layer of 75% Pb and 25% Sm", "family": "dipole layers between amorphous silica and largely crystalline hafnia", "design": {"dopant": "Pb", "codopant": "Sm", "share": 25}, "added_cations_1e14_per_cm2": {"Pb": 5.44, "Sm": 1.81}, "method": "Learned potentials made this structure. NEP89 quenched the two films, and PET-MAD relaxed them, and then, with every mass set to 25 u, melted the middle of the stack at 5000 K, held it at 3200 K for 4.5 ps, cooled it to 1400 K in 9 ps and then to 100 K, and relaxed it. r²SCAN in our DFT code at 500 eV (PAW, Γ point, dipole correction) then relaxed it for up to 12 steps, towards 0.12 eV/Å. Atoms tagged 0 stayed where the potentials put them, and those tagged 2 moved as one body. The undoped stacks' and crystalline oxides' values were calculated beforehand in our DFT code, with the same PAW files. A threshold shift is the vacuum step of a blank, which is the same stack with a layer of HfO₂, less this stack's. The learned potential is poor for open 4f shells, so it melted Y in place of Sm, and only the DFT relaxation tells the two apart. There Sm is trivalent, with its 4f electrons held in the core, so their levels are left out of the gap.", "check_against_measurements": "This method missed its check: for six elements, differences between mean shifts were 0.32 V off, where 0.25 was allowed and predicting no change gives 0.44. That supports a large change's direction, and not its size. The other quantities are unchecked. No measured shift was compared for Pb. No measured shift was compared for Sm.", "limits": "There is no silicon channel, gate metal or fixed charge, and the layer was put at the interface by hand. The potentials have no explicit long-range electrostatics. PET-MAD's energies favour large dipoles more than r²SCAN's do, so it probably exaggerates differences between layers. The slab's free faces can set its gap. The melt's height is fixed by an assumed volume for each oxide, which the added thickness mostly repeats.", "note": "This is one small glass. Its step scatters from glass to glass by 0.6 to 1.2 V, depending on the layer, so only the mean of many is a prediction. A state's shares are as our DFT code divides it among the atoms, and another division would give other shares.", "caution": "Some of these results are doubtful; see the notes after them.", "zero_of_the_shifts": "The blank only adds HfO₂ to HfO₂, which should shift nothing, yet its vacuum step lies 0.26 ± 0.05 V from that of the stack with no layer, for an unknown cause. So the zero of these shifts is unsure by about that much, and those from the blank were mostly more negative than the measured ones.", "threshold_shift_of_all_cells_V": {"mean": -0.701, "standard_error": 0.072, "cells": 126, "mean_from_the_stack_with_no_layer": -0.436}, "r2SCAN": {"vacuum_step_hafnia_less_silica_eV": -2.109, "slab_gap_eV": 3.409, "highest_filled_state_shares": {"O": 0.82, "Si": 0.03, "Hf": 0.0, "Sm": 0.0, "Pb": 0.15}, "lowest_empty_state_shares": {"O": 0.38, "Si": 0.01, "Hf": 0.32, "Sm": 0.01, "Pb": 0.29}, "threshold_shift_V": 0.727, "largest_force_left_eV_per_angstrom": 0.053, "dopants": {"Pb": {"effective_coordination_number": 3.36, "oxygen_bond_angstrom": 2.35, "share_of_its_oxygens_on_Si": 0.63, "share_of_its_oxygens_on_Hf": 0.47}, "Sm": {"effective_coordination_number": 5.03, "oxygen_bond_angstrom": 2.335, "share_of_its_oxygens_on_Si": 0.33, "share_of_its_oxygens_on_Hf": 0.78}}, "Si_O_Si_bridges": 41, "oxygens_on_one_Si": 14, "O_O_bonds": 0}, "structure_from_the_learned_potentials": {"cell_angstrom": [10.5, 10.5, 30.0], "elements": "O O O O O O O O Si O Si O O O Si O Si O O Si O Si O O Si Si Si O O O Si O O O Si O Si O O O Si O O O O O O O O Si Si Si Si O Si O O O O Si O O Si O Si O Si O O O Si Si Hf O O Hf Hf O O O O Hf O O O O O Hf O Hf O O O O Hf O O Hf O Hf O Hf O O O O O O Hf O O O O Hf Hf Hf O Hf O O Hf O O O Hf O Hf O O O Hf Hf O O Hf O Hf O O O Hf O Hf O O O Sm Pb Pb Pb O Pb Pb O O Pb O O O O Sm", "tags": "00101010110110110010100000011110010101010110100010100010111100111010101121212222121221211112112121121212221122221211212211212212212211211112121111111111111111111", "positions_angstrom": [[5.346, 7.885, 5.683], [6.791, 5.822, 6.084], [0.815, 2.638, 14.26], [0.037, 2.566, 6.899], [8.899, 8.494, 18.544], [3.437, 4.273, 8.318], [7.554, 3.205, 12.719], [1.665, 0.792, 5.931], [4.49, 1.087, 10.934], [5.849, 0.432, 10.287], [1.586, 2.216, 6.693], [7.48, 8.024, 12.224], [0.124, 1.053, 12.124], [2.336, 8.826, 7.429], [7.392, 0.573, 9.76], [1.741, 3.465, 10.197], [7.77, 0.373, 6.532], [4.191, 5.452, 6.06], [10.086, 8.049, 14.185], [1.474, 7.513, 7.906], [6.3, 1.716, 14.52], [8.383, 5.905, 6.353], [7.542, 0.557, 8.127], [5.347, 9.317, 7.88], [9.937, 8.491, 6.143], [5.214, 8.133, 8.994], [2.143, 9.734, 6.068], [9.871, 3.541, 11.559], [0.697, 0.021, 14.427], [4.06, 8.192, 10.046], [0.483, 9.05, 15.059], [5.153, 6.782, 8.079], [8.458, 3.424, 8.218], [4.133, 2.338, 9.964], [2.932, 2.97, 9.133], [4.831, 1.675, 12.41], [5.375, 6.476, 6.482], [9.4, 7.501, 10.488], [8.534, 5.994, 7.978], [1.132, 8.498, 11.621], [9.028, 3.075, 6.72], [8.95, 1.453, 14.156], [7.694, 4.548, 10.442], [8.937, 9.77, 6.233], [0.81, 5.771, 11.49], [9.098, 7.178, 5.606], [3.725, 9.862, 5.627], [1.899, 6.135, 7.126], [8.303, 9.876, 10.387], [8.52, 4.809, 9.089], [7.949, 8.287, 10.72], [2.922, 4.879, 6.887], [5.168, 9.394, 6.251], [10.449, 7.977, 7.598], [7.709, 2.507, 14.177], [0.84, 8.941, 5.364], [6.735, 7.967, 9.685], [9.927, 9.402, 16.355], [8.008, 1.917, 10.437], [0.473, 4.376, 10.686], [6.382, 10.398, 5.818], [2.355, 1.893, 8.079], [0.493, 7.248, 10.802], [3.852, 2.439, 14.857], [0.051, 1.316, 13.677], [8.192, 1.866, 6.024], [4.733, 1.354, 13.988], [2.261, 3.598, 6.095], [1.435, 7.208, 9.464], [8.988, 4.465, 5.869], [8.286, 3.25, 11.293], [9.242, 8.035, 17.003], [3.878, 2.424, 24.211], [6.405, 9.316, 18.933], [2.589, 4.178, 24.581], [5.296, 7.532, 18.926], [1.212, 4.176, 23.111], [0.09, 9.427, 22.814], [7.87, 5.92, 22.62], [7.865, 9.422, 22.62], [6.79, 2.481, 18.955], [3.875, 9.424, 24.211], [1.745, 2.776, 18.766], [5.343, 5.926, 22.813], [5.029, 7.675, 24.632], [6.924, 4.195, 20.967], [2.616, 9.425, 22.628], [5.447, 4.135, 19.523], [1.571, 5.998, 18.935], [0.351, 4.205, 18.807], [8.112, 7.308, 16.133], [7.834, 7.673, 24.572], [6.568, 0.601, 20.93], [2.813, 4.73, 16.084], [1.212, 7.678, 23.113], [9.5, 5.668, 19.438], [2.584, 0.675, 24.582], [2.534, 9.396, 20.43], [1.439, 7.585, 21.005], [3.88, 5.924, 24.209], [9.168, 7.754, 20.89], [6.464, 4.176, 23.106], [3.785, 10.225, 19.158], [10.275, 7.677, 24.636], [5.031, 4.175, 24.633], [2.586, 7.678, 24.584], [2.076, 1.123, 16.675], [1.452, 4.246, 20.922], [9.123, 9.424, 24.204], [2.62, 5.928, 22.627], [0.093, 2.427, 22.815], [5.339, 9.427, 22.816], [4.06, 4.265, 20.972], [9.125, 2.426, 24.204], [5.509, 0.71, 18.974], [1.926, 2.96, 15.86], [5.026, 0.676, 24.635], [2.667, 2.573, 20.499], [7.833, 0.678, 24.568], [10.273, 0.676, 24.632], [0.068, 7.468, 19.424], [4.15, 5.628, 18.829], [7.836, 4.178, 24.581], [6.596, 7.636, 20.936], [6.456, 0.677, 23.103], [7.867, 2.434, 22.62], [7.893, 9.324, 20.396], [0.096, 5.928, 22.82], [10.278, 4.174, 24.634], [1.768, 0.745, 20.94], [1.21, 0.676, 23.111], [9.125, 5.924, 24.206], [1.186, 9.162, 18.959], [9.562, 3.018, 19.648], [6.459, 7.676, 23.102], [5.273, 0.898, 17.038], [2.877, 5.903, 20.518], [6.611, 5.901, 18.982], [3.891, 7.734, 20.352], [2.618, 2.423, 22.629], [7.908, 6.071, 20.546], [5.34, 2.427, 22.815], [8.068, 2.164, 20.492], [9.037, 0.428, 20.186], [4.202, 7.974, 17.314], [0.022, 7.023, 17.247], [2.444, 6.626, 16.924], [3.455, 8.539, 12.095], [7.952, 8.903, 14.141], [0.25, 0.667, 18.116], [1.909, 8.503, 15.638], [5.505, 3.072, 16.381], [9.426, 5.289, 15.296], [10.135, 4.87, 9.41], [7.77, 3.635, 15.33], [0.894, 0.012, 10.446], [3.222, 0.105, 11.109], [4.325, 10.361, 14.375], [0.227, 3.921, 16.824], [4.341, 2.373, 19.401], [3.552, 10.031, 16.399]]}, "structure_after_r2SCAN": {"cell_angstrom": [10.5, 10.5, 30.0], "elements": "O O O O O O O O Si O Si O O O Si O Si O O Si O Si O O Si Si Si O O O Si O O O Si O Si O O O Si O O O O O O O O Si Si Si Si O Si O O O O Si O O Si O Si O Si O O O Si Si Hf O O Hf Hf O O O O Hf O O O O O Hf O Hf O O O O Hf O O Hf O Hf O Hf O O O O O O Hf O O O O Hf Hf Hf O Hf O O Hf O O O Hf O Hf O O O Hf Hf O O Hf O Hf O O O Hf O Hf O O O Sm Pb Pb Pb O Pb Pb O O Pb O O O O Sm", "tags": "00101010110110110010100000011110010101010110100010100010111100111010101121212222121221211112112121121212221122221211212211212212212211211112121111111111111111111", "positions_angstrom": [[5.346, 7.885, 5.683], [6.791, 5.822, 6.084], [0.902, 2.526, 14.389], [0.037, 2.566, 6.899], [9.017, 8.361, 18.603], [3.437, 4.273, 8.318], [7.652, 3.156, 12.757], [1.665, 0.792, 5.931], [4.533, 1.072, 10.938], [5.883, 0.425, 10.278], [1.586, 2.216, 6.693], [7.506, 8.075, 12.226], [0.401, 1.05, 12.158], [2.336, 8.826, 7.429], [7.426, 0.57, 9.753], [1.751, 3.467, 10.191], [7.77, 0.373, 6.532], [4.191, 5.452, 6.06], [10.173, 7.956, 14.15], [1.474, 7.513, 7.906], [6.446, 1.61, 14.512], [8.383, 5.905, 6.353], [7.542, 0.557, 8.127], [5.347, 9.317, 7.88], [9.937, 8.491, 6.143], [5.214, 8.133, 8.994], [2.143, 9.734, 6.068], [9.916, 3.513, 11.563], [0.821, -0.103, 14.464], [4.044, 8.182, 10.029], [0.585, 8.908, 15.06], [5.153, 6.782, 8.079], [8.458, 3.424, 8.218], [4.115, 2.32, 9.988], [2.932, 2.97, 9.133], [4.917, 1.648, 12.417], [5.375, 6.476, 6.482], [9.413, 7.492, 10.503], [8.534, 5.994, 7.978], [1.165, 8.487, 11.629], [9.028, 3.075, 6.72], [9.071, 1.302, 14.087], [7.721, 4.532, 10.464], [8.937, 9.77, 6.233], [0.829, 5.768, 11.488], [9.098, 7.178, 5.606], [3.725, 9.862, 5.627], [1.899, 6.135, 7.126], [8.342, 9.87, 10.362], [8.52, 4.809, 9.089], [7.968, 8.296, 10.71], [2.922, 4.879, 6.887], [5.168, 9.394, 6.251], [10.449, 7.977, 7.598], [7.862, 2.392, 14.172], [0.84, 8.941, 5.364], [6.729, 7.973, 9.702], [10.058, 9.226, 16.379], [8.048, 1.902, 10.447], [0.487, 4.376, 10.681], [6.382, 10.398, 5.818], [2.355, 1.893, 8.079], [0.509, 7.248, 10.807], [3.965, 2.152, 14.94], [0.204, 1.211, 13.708], [8.192, 1.866, 6.024], [4.902, 1.21, 13.966], [2.261, 3.598, 6.095], [1.438, 7.211, 9.465], [8.988, 4.465, 5.869], [8.332, 3.232, 11.301], [9.388, 7.876, 17.073], [3.978, 2.272, 24.337], [6.504, 9.176, 19.048], [2.689, 4.025, 24.707], [5.399, 7.4, 19.066], [1.313, 4.024, 23.237], [0.191, 9.274, 22.94], [7.97, 5.767, 22.746], [7.965, 9.269, 22.746], [6.86, 2.349, 19.086], [3.975, 9.272, 24.338], [1.757, 2.521, 18.943], [5.444, 5.773, 22.939], [5.129, 7.522, 24.758], [7.008, 4.049, 21.095], [2.717, 9.272, 22.754], [5.531, 3.993, 19.65], [1.676, 5.829, 19.067], [0.463, 4.046, 18.954], [8.298, 7.093, 16.199], [7.935, 7.52, 24.698], [6.656, 0.456, 21.052], [3.155, 4.417, 16.262], [1.312, 7.525, 23.239], [9.616, 5.523, 19.578], [2.684, 0.522, 24.709], [2.625, 9.251, 20.562], [1.527, 7.425, 21.128], [3.981, 5.772, 24.335], [9.257, 7.624, 20.973], [6.564, 4.023, 23.232], [3.901, 10.112, 19.361], [10.376, 7.524, 24.762], [5.131, 4.022, 24.76], [2.687, 7.525, 24.71], [2.157, 0.975, 16.792], [1.551, 4.082, 21.037], [9.224, 9.272, 24.33], [2.721, 5.776, 22.754], [0.193, 2.274, 22.941], [5.44, 9.274, 22.942], [4.153, 4.116, 21.097], [9.225, 2.273, 24.33], [5.607, 0.58, 19.077], [2.066, 2.78, 15.962], [5.127, 0.523, 24.762], [2.76, 2.4, 20.623], [7.934, 0.525, 24.695], [10.374, 0.523, 24.759], [0.174, 7.321, 19.519], [4.248, 5.5, 18.96], [7.936, 4.025, 24.708], [6.694, 7.49, 21.057], [6.557, 0.524, 23.23], [7.967, 2.281, 22.747], [7.992, 9.188, 20.498], [0.196, 5.775, 22.946], [10.378, 4.021, 24.761], [1.853, 0.586, 21.094], [1.31, 0.524, 23.237], [9.225, 5.771, 24.333], [1.3, 9.024, 19.077], [9.586, 2.913, 19.734], [6.559, 7.524, 23.229], [5.42, 0.767, 17.141], [2.975, 5.764, 20.646], [6.719, 5.765, 19.104], [3.982, 7.593, 20.478], [2.719, 2.27, 22.755], [8.011, 5.923, 20.663], [5.441, 2.274, 22.941], [8.142, 2.025, 20.612], [9.122, 0.294, 20.3], [4.337, 7.848, 17.432], [0.172, 6.893, 17.373], [2.603, 6.401, 17.0], [3.495, 8.47, 12.081], [8.04, 8.782, 14.184], [0.33, 0.489, 18.213], [2.006, 8.322, 15.618], [5.617, 2.938, 16.411], [9.575, 5.135, 15.35], [10.134, 4.868, 9.416], [7.99, 3.463, 15.372], [1.012, -0.014, 10.43], [3.291, 0.067, 11.146], [4.584, 10.174, 14.283], [0.473, 3.856, 16.942], [4.413, 2.248, 19.489], [3.7, 9.89, 16.346]]}, "notes_on_the_results": {"known_limit": "Where our DFT code holds a lanthanide's 4f shell in the core, it uses pslibrary's PAW files with an added f projector. That projector was set by agreement with VASP, so a repeat in VASP isn't wholly independent. "}, "run_times": ["melt and quench of 2 cells with the learned potential PET-MAD, 64 runs (161 atoms): 2,015 to 6,331 s each on 4 vCPUs (AMD EPYC, Intel Xeon).", "r²SCAN relaxation in our DFT code, 127 runs (161 atoms): 126 to 974 s each on 16 vCPUs (AMD EPYC, Intel Xeon).", "HSE06 single point in our DFT code, 4 runs (161 atoms): 677 to 1,255 s each on 16 vCPUs (AMD EPYC, Intel Xeon)."]}